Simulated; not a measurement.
{"material": "amorphous SiO₂/largely crystalline HfO₂ with an oxide layer of 50% Lu and 50% Nb, at 3.6×10¹⁴ cations/cm²", "family": "thinner and thicker dipole layers between amorphous silica and largely crystalline hafnia", "design": {"dopant": "Lu", "codopant": "Nb", "share": 50, "cations": 4}, "added_cations_1e14_per_cm2": {"Lu": 1.81, "Nb": 1.81}, "method": "Learned potentials made this structure. NEP89 quenched the two films, and PET-MAD relaxed them, and then, with every mass set to 25 u, melted the middle of the stack at 5000 K, held it at 3200 K for 4.5 ps, cooled it to 1400 K in 9 ps and then to 100 K, and relaxed it. r²SCAN at 500 eV (PAW, Γ point, dipole correction) then relaxed it for up to 12 steps, towards 0.12 eV/Å. Atoms tagged 0 stayed where the potentials put them, and those tagged 2 moved as one body. The undoped stacks' and crystalline oxides' values were calculated beforehand in the DFT code, with the same PAW files. A threshold shift is the vacuum step of a blank, which is the same stack with a layer of HfO₂, less this stack's. The blank's layer has as many cations as this one. What HSE06 adds to the blank is taken from a blank with eight. No cell was tested for whether bonds still join the silica to the hafnia.", "check_against_measurements": "At this dose the method failed its check. With La, Al and Y, mean shifts from the blank were 0.165 V off, where predicting no shift gives 0.166, though the three came out in the measured order. From the stack with no layer, which wasn't the check's zero, they were 0.05 V off. The measured values were interpolated or scaled from other doses, and the other elements and quantities are unchecked at this one. No measured shift was compared for Lu. No measured shift was compared for Nb.", "limits": "There is no silicon channel, gate metal or fixed charge, and the layer was put at the interface by hand. The potentials have no explicit long-range electrostatics. PET-MAD's energies favour large dipoles more than r²SCAN's do, so it probably exaggerates differences between layers. The slab's free faces can set its gap. The melt's height is fixed by an assumed volume for each oxide, which the added thickness mostly repeats.", "note": "This is one small glass. Its step scatters from glass to glass by 0.6 to 1.2 V, depending on the layer, so only the mean of many is a prediction. A state's shares are as the DFT code divides it among the atoms, and another division would give other shares.", "zero_of_the_shifts": "The blank only adds HfO₂ to HfO₂, which should shift nothing, yet its vacuum step lies 0.21 ± 0.05 V from that of the stack with no layer, for an unknown cause. So the zero of these shifts is unsure by about that much, and those from the blank were mostly more negative than the measured ones. This layer's mean shift is negative from the blank and positive from the stack with no layer, so the calculation doesn't show which way it moves a threshold.", "threshold_shift_of_all_cells_V": {"mean": -0.045, "standard_error": 0.076, "cells": 127, "mean_from_the_stack_with_no_layer": 0.175}, "r2SCAN": {"vacuum_step_hafnia_less_silica_eV": 0.285, "slab_gap_eV": 3.166, "highest_filled_state_shares": {"O": 0.95, "Si": 0.0, "Hf": 0.05, "Nb": 0.0, "Lu": 0.0}, "lowest_empty_state_shares": {"O": 0.36, "Si": 0.01, "Hf": 0.05, "Nb": 0.56, "Lu": 0.02}, "threshold_shift_V": -1.272, "largest_force_left_eV_per_angstrom": 0.05, "dopants": {"Lu": {"effective_coordination_number": 4.83, "oxygen_bond_angstrom": 2.17, "share_of_its_oxygens_on_Si": 0.73, "share_of_its_oxygens_on_Hf": 0.36}, "Nb": {"effective_coordination_number": 3.99, "oxygen_bond_angstrom": 1.869, "share_of_its_oxygens_on_Si": 0.11, "share_of_its_oxygens_on_Hf": 0.78}}, "Si_O_Si_bridges": 44, "oxygens_on_one_Si": 8, "O_O_bonds": 0}, "structure_from_the_learned_potentials": {"cell_angstrom": [10.5, 10.5, 28.0], "elements": "O O O O O O Si O O O O Si O Si O O O O O O Si Si O O O Si O O Si Si O O Si O O O Si Si O O O Si O Si O Si O O O O O Si Si Si O O Si Si O Si O Si O Si O O O Si O O O Si O O O Hf O O O Hf Hf Hf O O O Hf Hf O O O O O O O O O O O Hf O O Hf O Hf O Hf O O Hf Hf O O Hf O O Hf Hf Hf O O O O O Hf Hf Hf O O O O O O Hf O O O Hf Hf O O Hf Hf O O O O O Nb Lu Lu Nb O O O O O", "tags": "100011010110110101000100011010111101001101001011100110001101101100100010121122221211212212122221111112212112212121122112222121111212211211122212111111111111", "positions_angstrom": [[10.36, 4.668, 12.619], [0.661, 9.747, 8.178], [6.392, 0.08, 5.913], [7.056, 6.276, 7.802], [9.372, 1.262, 11.848], [6.566, 4.523, 9.719], [3.548, 4.322, 8.424], [1.409, 0.564, 13.004], [1.014, 5.761, 5.555], [2.46, 8.59, 10.081], [6.388, 8.242, 13.16], [2.032, 4.522, 5.854], [3.952, 7.012, 11.58], [6.636, 9.422, 9.979], [0.21, 8.219, 6.06], [8.669, 2.132, 9.485], [8.786, 9.761, 6.902], [3.589, 5.375, 9.628], [6.623, 9.384, 8.327], [3.448, 2.837, 9.072], [7.683, 5.137, 8.733], [3.779, 8.539, 11.039], [4.848, 4.446, 7.455], [6.923, 8.059, 5.977], [3.56, 4.6, 5.202], [10.341, 6.057, 9.538], [4.972, 4.519, 11.754], [0.083, 6.417, 7.966], [1.724, 9.876, 9.396], [8.781, 2.547, 7.927], [7.497, 8.247, 10.751], [2.305, 5.003, 11.918], [2.373, 9.732, 13.454], [3.566, 9.49, 12.354], [0.452, 0.403, 5.799], [1.142, 2.586, 11.516], [10.4, 6.648, 6.356], [6.131, 1.59, 6.48], [0.53, 4.604, 9.976], [8.903, 7.65, 13.08], [1.228, 3.154, 5.405], [0.959, 4.164, 11.463], [7.602, 1.926, 7.039], [0.953, 1.858, 6.366], [0.311, 7.08, 10.668], [5.069, 4.354, 5.848], [8.753, 5.821, 9.726], [5.091, 9.113, 10.335], [2.389, 1.524, 16.941], [2.431, 1.623, 6.975], [10.278, 2.245, 7.42], [0.497, 1.122, 11.725], [8.06, 1.689, 10.922], [3.51, 1.493, 8.167], [5.62, 2.829, 5.528], [5.017, 1.381, 7.634], [7.416, 7.468, 12.208], [6.566, 4.461, 11.352], [8.871, 6.285, 5.87], [3.742, 5.447, 11.232], [0.853, 0.133, 10.527], [7.275, 6.494, 6.211], [7.204, 5.833, 12.006], [10.214, 4.395, 14.307], [2.263, 4.556, 7.466], [8.531, 4.134, 7.795], [7.117, 0.381, 10.61], [10.399, 9.663, 6.732], [6.222, 5.468, 5.456], [3.064, 0.186, 8.977], [1.461, 8.45, 13.562], [7.186, 9.444, 6.792], [8.784, 4.362, 14.982], [3.979, 10.204, 22.786], [7.566, 8.919, 18.235], [9.166, 7.604, 18.621], [9.216, 2.558, 20.784], [7.475, 7.764, 22.74], [7.481, 10.207, 22.789], [5.726, 3.805, 22.368], [5.655, 2.742, 18.622], [7.478, 1.147, 21.263], [2.217, 9.489, 17.286], [7.0, 1.206, 19.057], [3.977, 2.511, 22.736], [2.196, 8.07, 18.704], [3.982, 6.392, 21.262], [9.228, 0.028, 20.975], [2.394, 6.782, 17.057], [3.976, 4.955, 22.794], [5.578, 1.392, 16.872], [2.222, 2.551, 20.783], [0.482, 4.951, 22.798], [9.223, 7.805, 20.783], [5.73, 0.028, 20.971], [9.16, 5.829, 17.381], [7.048, 3.828, 17.8], [3.932, 6.662, 19.155], [2.355, 2.671, 18.689], [7.415, 6.663, 19.2], [0.789, 1.437, 19.05], [5.731, 9.056, 22.361], [5.724, 2.555, 20.78], [3.812, 5.299, 17.644], [7.476, 4.956, 22.798], [0.429, 0.144, 17.51], [4.446, 3.529, 16.879], [0.472, 2.509, 22.739], [9.225, 3.806, 22.373], [5.768, 7.774, 18.544], [5.73, 5.276, 20.978], [3.945, 1.337, 19.04], [7.478, 6.395, 21.268], [4.12, 9.099, 18.902], [0.533, 0.263, 15.498], [2.232, 9.053, 22.361], [0.482, 6.389, 21.266], [7.301, 0.2, 17.361], [5.576, 6.222, 17.19], [2.238, 7.8, 20.776], [7.471, 2.513, 22.741], [3.985, 7.762, 22.734], [9.23, 5.279, 20.986], [3.933, 10.46, 17.461], [3.978, 1.142, 21.261], [0.626, 5.789, 16.959], [0.57, 6.581, 18.965], [9.838, 8.128, 16.46], [0.234, 9.055, 18.785], [0.487, 7.76, 22.733], [5.903, 1.21, 14.257], [2.23, 5.273, 20.976], [9.229, 9.058, 22.366], [3.96, 3.99, 19.197], [7.493, 7.019, 15.519], [0.48, 10.2, 22.792], [7.416, 5.08, 16.355], [1.812, 1.616, 14.987], [1.745, 4.264, 17.532], [2.226, 0.025, 20.972], [0.477, 1.141, 21.266], [2.228, 3.805, 22.368], [3.242, 10.323, 14.701], [5.731, 7.804, 20.776], [0.599, 3.108, 14.604], [5.413, 9.294, 16.666], [0.448, 5.781, 14.853], [5.174, 2.67, 15.186], [5.52, 9.688, 14.452], [0.415, 6.936, 12.715], [8.646, 8.278, 15.057], [9.093, 0.775, 17.251], [6.176, 4.191, 14.933], [7.67, 9.806, 15.296], [3.512, 2.708, 14.414], [7.295, 2.99, 11.625]]}, "structure_after_r2SCAN": {"cell_angstrom": [10.5, 10.5, 28.0], "elements": "O O O O O O Si O O O O Si O Si O O O O O O Si Si O O O Si O O Si Si O O Si O O O Si Si O O O Si O Si O Si O O O O O Si Si Si O O Si Si O Si O Si O Si O O O Si O O O Si O O O Hf O O O Hf Hf Hf O O O Hf Hf O O O O O O O O O O O Hf O O Hf O Hf O Hf O O Hf Hf O O Hf O O Hf Hf Hf O O O O O Hf Hf Hf O O O O O O Hf O O O Hf Hf O O Hf Hf O O O O O Nb Lu Lu Nb O O O O O", "tags": "100011010110110101000100011010111101001101001011100110001101101100100010121122221211212212122221111112212112212121122112222121111212211211122212111111111111", "positions_angstrom": [[10.127, 4.57, 12.377], [0.661, 9.747, 8.178], [6.392, 0.08, 5.913], [7.056, 6.276, 7.802], [9.276, 1.202, 11.806], [6.538, 4.478, 9.657], [3.548, 4.322, 8.424], [1.263, 0.442, 12.891], [1.014, 5.761, 5.555], [2.431, 8.584, 10.086], [6.273, 8.207, 12.978], [2.032, 4.522, 5.854], [3.865, 6.955, 11.598], [6.571, 9.39, 9.959], [0.21, 8.219, 6.06], [8.632, 2.1, 9.47], [8.786, 9.761, 6.902], [3.532, 5.399, 9.602], [6.623, 9.384, 8.327], [3.448, 2.837, 9.072], [7.683, 5.137, 8.733], [3.726, 8.484, 11.063], [4.848, 4.446, 7.455], [6.923, 8.059, 5.977], [3.56, 4.6, 5.202], [10.338, 6.01, 9.516], [4.851, 4.426, 11.664], [0.083, 6.417, 7.966], [1.725, 9.867, 9.382], [8.781, 2.547, 7.927], [7.448, 8.18, 10.623], [2.186, 4.928, 11.868], [2.208, 9.652, 13.423], [3.502, 9.422, 12.403], [0.452, 0.403, 5.799], [1.057, 2.52, 11.435], [10.4, 6.648, 6.356], [6.131, 1.59, 6.48], [0.51, 4.53, 9.846], [8.734, 7.557, 12.943], [1.228, 3.154, 5.405], [0.85, 4.096, 11.359], [7.602, 1.926, 7.039], [0.953, 1.858, 6.366], [0.331, 6.999, 10.653], [5.069, 4.354, 5.848], [8.746, 5.807, 9.731], [5.032, 9.064, 10.341], [1.835, 1.343, 16.705], [2.431, 1.623, 6.975], [10.278, 2.245, 7.42], [0.389, 1.072, 11.636], [7.975, 1.648, 10.886], [3.51, 1.493, 8.167], [5.62, 2.829, 5.528], [5.017, 1.381, 7.634], [7.296, 7.394, 12.058], [6.449, 4.386, 11.287], [8.871, 6.285, 5.87], [3.63, 5.399, 11.216], [0.776, 0.107, 10.444], [7.275, 6.494, 6.211], [7.053, 5.777, 11.907], [9.735, 4.288, 14.025], [2.263, 4.556, 7.466], [8.531, 4.134, 7.795], [7.036, 0.343, 10.583], [10.399, 9.663, 6.732], [6.222, 5.468, 5.456], [3.064, 0.186, 8.977], [1.382, 8.324, 13.474], [7.186, 9.444, 6.792], [8.256, 4.366, 14.568], [3.401, 9.998, 22.475], [7.052, 8.752, 17.993], [8.602, 7.417, 18.352], [8.637, 2.351, 20.474], [6.897, 7.558, 22.43], [6.903, 10.001, 22.478], [5.148, 3.599, 22.058], [5.097, 2.556, 18.313], [6.9, 0.94, 20.953], [1.664, 9.291, 16.984], [6.447, 1.05, 18.776], [3.399, 2.305, 22.425], [1.653, 7.881, 18.402], [3.403, 6.185, 20.952], [8.65, -0.179, 20.664], [1.833, 6.572, 16.771], [3.398, 4.748, 22.483], [5.067, 1.186, 16.523], [1.643, 2.345, 20.473], [-0.096, 4.745, 22.488], [8.645, 7.599, 20.472], [5.152, -0.178, 20.661], [8.597, 5.645, 17.071], [6.491, 3.626, 17.433], [3.384, 6.464, 18.836], [1.802, 2.477, 18.427], [6.839, 6.464, 18.871], [0.225, 1.238, 18.758], [5.153, 8.85, 22.05], [5.146, 2.348, 20.47], [3.263, 5.108, 17.334], [6.898, 4.75, 22.487], [-0.105, -0.058, 17.237], [3.891, 3.326, 16.568], [-0.106, 2.303, 22.428], [8.647, 3.6, 22.062], [5.218, 7.601, 18.223], [5.152, 5.069, 20.668], [3.405, 1.143, 18.708], [6.9, 6.188, 20.958], [3.557, 8.904, 18.568], [0.044, 0.118, 15.193], [1.654, 8.847, 22.05], [-0.096, 6.182, 20.955], [6.794, 0.033, 17.126], [5.023, 6.029, 16.859], [1.659, 7.594, 20.466], [6.893, 2.307, 22.43], [3.407, 7.556, 22.423], [8.652, 5.073, 20.675], [3.392, 10.256, 17.1], [3.4, 0.936, 20.95], [0.074, 5.573, 16.742], [0.007, 6.375, 18.679], [9.365, 7.964, 16.198], [-0.304, 8.859, 18.512], [-0.091, 7.553, 22.422], [5.45, 1.126, 13.893], [1.652, 5.067, 20.665], [8.651, 8.852, 22.055], [3.414, 3.801, 18.884], [6.981, 6.941, 15.301], [-0.098, 9.994, 22.481], [6.856, 4.958, 16.061], [1.29, 1.543, 14.814], [1.183, 4.037, 17.245], [1.648, -0.181, 20.662], [-0.101, 0.935, 20.955], [1.65, 3.599, 22.058], [2.959, 10.237, 14.73], [5.153, 7.598, 20.466], [0.012, 2.95, 14.387], [4.967, 9.081, 16.439], [0.043, 5.606, 14.628], [4.663, 2.515, 14.878], [5.202, 9.6, 14.244], [0.269, 6.828, 12.714], [8.162, 8.176, 14.83], [8.579, 0.609, 16.986], [5.646, 4.05, 14.624], [7.231, 9.745, 15.077], [2.991, 2.554, 14.105], [7.192, 2.932, 11.574]]}, "run_times": ["melt and quench of 2 cells with the learned potential PET-MAD, 64 runs (156 atoms): 2,317 to 8,830 s each on 4 vCPUs (AMD EPYC, Intel Xeon).", "r²SCAN relaxation, 128 runs (156 atoms): 82 to 700 s each on 16 vCPUs (AMD EPYC, Intel Xeon).", "HSE06 single point, 4 runs (156 atoms): 394 to 645 s each on 16 vCPUs (AMD EPYC, Intel Xeon)."]}